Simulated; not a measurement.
{"formula": "Cs4FeSe4", "space_group": "P4_2/nmc", "property": "magnetic ground state among collinear orders", "method": {"name": "r²SCAN+rVV10", "program": "dft", "known_error": "On insulators without a U in our tests, it told rightly whether a magnet has a net moment or is an antiferromagnet in 124 of 135, missed measured ordered moments by 0.4 μB on average, and gave an order to 9 of 22 that really have none. Its competing phases and elements may have used any of our builds. Put on one zero, their energies agreed within 0.13 meV per atom in nine of ten, but about one magnetic run in fifty ended in another state."}, "notes": ["The moments are spins alone, and a site's is that within a sphere whose radius is about 0.4 of its atom's shortest bond."], "caution": "Some of these results are doubtful; see the notes after them.", "values": {"magnetic_order": "ferromagnetic", "kind_of_order_is_decided_in_this_method": true, "net_moment_μB_per_formula_unit": 4.0, "magnetisation_T": 0.13, "site_moments_μB": {"Fe": 3.19, "Se": 0.05}, "list_of_orders": [{"order": "parallel spins", "energy_meV_per_magnetic_atom": 0}, {"order": "spins opposed in none of the Fe–Fe pairs at 7.22 Å and half at 7.88 Å", "energy_meV_per_magnetic_atom": 4.9}, {"order": "spins opposed in all of the Fe–Fe pairs at 7.22 Å and half at 7.88 Å", "energy_meV_per_magnetic_atom": 5.2}, {"order": "spins opposed in half of the Fe–Fe pairs at 7.22 Å and half at 7.88 Å", "energy_meV_per_magnetic_atom": 5.2}]}, "structure": {"origin_choice": 2, "cell": {"a": 9.906, "c": 7.222}, "sites": [["Cs", "8g", 0.25, 0.0264, 0.5977], ["Fe", "2a", 0.75, 0.25, 0.75], ["Se", "8g", 0.25, 0.5456, 0.0891]], "relaxed_in": "r²SCAN+rVV10", "starting_structure": "a calculated one from the Alexandria database"}, "ground_state": {"method": "r²SCAN+rVV10", "program": "dft", "energy_above_hull_meV_per_atom": 77}, "notes_on_the_results": {"notes": ["By their coarse meshes of k-points, the list's energies can be several meV off.", "This is the lowest state found from six collinear starts. The list's distances and energies, per Fe, are from rougher runs with fewer k-points, on the structure relaxed from parallel spins. With the two compared states relaxed and with the full k-points, the best other state lies 5.4 meV per Fe higher. The list leaves out further states, from +13.8 up.", "Calculated moments can open a gap as narrow as this crystal's in one that is really a metal, as r²SCAN's do in TaSe₂, though a real gap may also be wider."]}}